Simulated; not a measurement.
{"formula": "BiCrUO6", "space_group": "P-31c", "property": "orbital make-up of the electronic states", "method": {"name": "r²SCAN+U (U = 1 eV on Cr and 1 eV on uranium), with Löwdin's projections of the states", "program": "dft", "known_error": "We haven't tested it with a U on an f shell, and without a U another choice of orbitals often changes a share by 10 to 60% of itself, and typically moves a centre by 0.1 eV, or by 0.3 for an early metal's d and 0.7 for a metal's p."}, "notes": ["The DFT code projects the states on free atoms' orbitals, made orthogonal by Löwdin's method, and our own script averages over energy, so counts and shares are approximate.", "A shell's centre is the mean energy of the middle 80% of its filled states, over all its element's atoms, and its marks are the means around their 10% and 90% points. Its count includes its share of the bonds, so a formally empty shell has one too.", "What a shell has below the lowest energy that is counted, as in the 2s bands of N, O and F, is left out, so its count can be short.", "Energies are from the valence-band top, and states are counted down to −12 eV, or −17 for Bi 6s. A shell may have gaps between its marks, so its centre is a mean and needn't be a level. Weight in a distant band can pull a mark far out, and the centre too.", "The U lowers the filled states of the shell that it acts on and raises the empty ones, so these figures depend on its size.", "In reality the 5f states of U are much changed by spin–orbit coupling and by correlation, which are left out, so their figures are only a rough guide.", "The shares of the highest filled and the lowest empty state are means over any states that are degenerate with them. Those within 0.3 eV can differ, since a flatter band nearby can outweigh that state.", "The rest of the states lies in shells that aren't named, such as most elements' outer s, or in no orbital, as between the atoms. Most metals' empty p shells aren't projected on, so their neighbours' counts and shares take in part of that weight.", "The d shell of U is wide enough to take in part of the neighbours' states, so its weight in the filled states can be too high.", "These states are calculated without spin–orbit coupling, which would split Bi 6p.", "The remaining notes are on the crystal's structure and ground state.", "In our tests on oxides, the gap in r²SCAN with a U missed measured ones by 0.5 eV on average, and was about as often too wide as too narrow.", "With spin–orbit coupling a gap in r²SCAN+U is usually too narrow, so it needn't be nearer the real one than the gap without.", "r²SCAN+U can choose the wrong magnetic order, or give one to a crystal that really has none."], "structure": {"cell": {"a": 5.375, "c": 9.925}, "sites": [["Bi", "2b", 0, 0, 0], ["Cr", "2c", "1/3", "2/3", 0.25], ["U", "2d", "2/3", "1/3", 0.25], ["O", "12i", 0.0126, 0.3655, 0.1404]], "relaxed_in": "r²SCAN+U (U = 1 eV on Cr and 1 eV on uranium)", "starting_structure": "a calculated one from the Alexandria database"}, "values": {"filled_shells": {"Bi 6s": {"electrons_per_atom": 1.9, "centre_eV": -8.36, "lower_mark_eV": -10.4, "upper_mark_eV": -1.1}, "Bi 6p": {"electrons_per_atom": 1.2, "centre_eV": -4.27, "lower_mark_eV": -5.3, "upper_mark_eV": -1.5}, "Cr 3d": {"electrons_per_atom": 4.1, "centre_eV": -2.04, "lower_mark_eV": -4.6, "upper_mark_eV": -0.1}, "U 6d": {"electrons_per_atom": 1.7, "centre_eV": -4.14, "lower_mark_eV": -5.5, "upper_mark_eV": -2.0}, "U 5f": {"electrons_per_atom": 2.4, "centre_eV": -2.44, "lower_mark_eV": -4.2, "upper_mark_eV": -0.7}, "O 2p": {"electrons_per_atom": 4.7, "centre_eV": -3.0, "lower_mark_eV": -4.9, "upper_mark_eV": -1.1}}, "shares_within_0.3_eV_of_the_valence_band_top_percent": {"Cr 3d": 49, "O 2p": 36, "U 5f": 7, "Bi 6s": 2, "Bi 6p": 2, "U 6d": 1, "the rest": 3}, "shares_within_0.3_eV_of_the_conduction_band_bottom_percent": {"U 5f": 98, "O 2p": 1}, "shares_of_the_highest_filled_state_percent": {"O 2p": 44, "Cr 3d": 40, "U 5f": 6, "Bi 6s": 3, "Bi 6p": 2, "U 6d": 1, "the rest": 4}, "shares_of_the_lowest_empty_state_percent": {"U 5f": 98, "Bi 6p": 1, "the rest": 1}}, "ground_state": {"method": "r²SCAN+U", "program": "dft", "energy_above_hull_meV_per_atom": 40, "magnetic_order": "antiferromagnetic"}, "run_times": {"this_property": ["r²SCAN+U single point with density of states (18 atoms, 108 k-points, 864-point k-mesh for the density of states, spin-polarised): 1.8 min on 16 vCPUs (Intel Xeon)."]}}